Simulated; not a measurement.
{"series": "the Mo 3d line of Mo that is bonded to nine Mo and two O at an interface, from that of the Mo electrode there, by the stack", "what_changes": "the stack, and the atom's own place and strain", "about": "These values are gathered from the members' own records, and the series may have further members that aren't given here. A pair of members is compared in the methods that have both. The methods disagree on it if two put it in opposite orders, each by more than any stated margin, and it's otherwise too close to tell if one is within that margin. Signs are counted likewise. A percentage is null where the mean size is within the margin. Agreement between methods doesn't show that they're right.", "quantities": [{"quantity": "its shift, in eV", "methods_and_checks": ["XPS binding energies by ΔSCF in VASP 6.6.1, with plane waves to 420 eV and PAW potentials, in the meta-GGA r²SCAN, the meta-GGA LAK and the GGA PBEsol, each self-consistent. A binding energy is the total energy with one core electron taken from one atom, less the ground state's, with the atoms held. The valence electrons relax about the hole. The hole is spherical and has no spin, and the other core electrons are frozen, so there are no multiplets, spin–orbit splittings, satellites or widths. The structures were relaxed beforehand in our DFT code's r²SCAN. The runs have the one k-point (¼, ¼, 0), 0.2 eV of Gaussian smearing and no spin. The electron goes to the Fermi level, so the cell stays neutral. The hole's periodic images are removed by this study's own model of a Gaussian charge between grounded plates, with the oxide's calculated optical permittivity. The metal's electrons screen the hole, partly on its own atom, whose gain is counted in the bands within about 1 eV of the Fermi level. Holes are made only in the metal and within about 5.5 Å of it, since in so small a cell a further one and its images can pull the oxide's conduction band down to the Fermi level. Each binding energy is calculated as a difference from the same line in a gas, and put on an absolute scale by the measured Mo 3d₅/₂ at 233.9 eV in Mo(C₅H₅)₂H₂ (as given in Wiebelhaus, Inorg. Chem.). A shift uses no measured value. Against measurements, this study's HSE06 values (r²SCAN's at metals) were off on average by 0.32 eV (28.4%) in 55 shifts of atoms at interfaces or defects (with the right sign in 50 of the 51 of 0.3 eV or more), 0.33 eV (12.1%) in 16 shifts between layers (with the right sign in 16 of the 16 of 0.3 eV or more) and 0.42 eV (42% of a typical shift of 1 eV) in 38 lines counted from another element's or from a metal's Fermi level. Our marks are 25% with nine right signs in ten for each of the first two groups, and 0.5 eV for the third. By those, the first misses. Without GeO₂'s values, whose miss led us to change Ge's PAW file, the first group was 0.29 eV (26.6%) off, and the first misses. 49 more measured values have no calculated one. A measured peak's assignment to a bonding is itself often inferred, and some were measured on another shell, as Ga's and Ge's 3d. As a test of the frozen core, HSE06's shifts between gas molecules were set against all-electron ΔSCF in PySCF: Mo 3d was, in one shift, 0.33 eV (7%) too large. Each value is one atom's, in one small model, and atoms of one bonding differ by a few tenths of an eV in a glass. The core is frozen but for the hole."], "members": [{"member": "Mo1 in a stack of amorphous SiO₂ between Mo(110) electrodes with 1.8 more O per nm², in the electrode's outer plane at interface 2", "r²SCAN": 0.3, "LAK": 0.28, "PBEsol": 0.28}, {"member": "Mo3 in a stack of monoclinic HfO₂(010) between Mo(110) electrodes with 5.6 more O per nm², in the electrode's outer plane at interface 2", "r²SCAN": -0.05, "LAK": -0.07, "PBEsol": -0.04}, {"member": "Mo71 in a stack of amorphous Al₂O₃ between Mo(110) electrodes with 6.2 more O per nm², in the electrode's outer plane at interface 1", "r²SCAN": 0.05, "LAK": 0.04, "PBEsol": 0.05}], "agreement": {"margin": 0.1, "all methods": {"on_each_member's_sign": {"agree": 1, "disagree": 0, "too_close_to_tell": 2}, "on_each_pair's_order": {"agree": 2, "disagree": 0, "too_close_to_tell": 1}}, "LAK against r²SCAN": {"on_each_member's_sign": {"agree": 1, "disagree": 0, "too_close_to_tell": 2}, "on_each_pair's_order": {"agree": 2, "disagree": 0, "too_close_to_tell": 1}, "mean_difference": -0.0167, "mean_absolute_difference_as_percent_of_the_mean_size": 12.5, "mean_absolute_difference_in_changes_between_members_as_percent_of_their_mean_size": 2.9}, "PBEsol against r²SCAN": {"on_each_member's_sign": {"agree": 1, "disagree": 0, "too_close_to_tell": 2}, "on_each_pair's_order": {"agree": 2, "disagree": 0, "too_close_to_tell": 1}, "mean_difference": -0.00333, "mean_absolute_difference_as_percent_of_the_mean_size": 7.5, "mean_absolute_difference_in_changes_between_members_as_percent_of_their_mean_size": 8.6}}}]}